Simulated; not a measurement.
{"formula": "Pb2NiNpO8", "space_group": "Cmmm", "property": "effective masses", "method": {"name": "r²SCAN+U without spin–orbit coupling or phonons, as the bare bands' conductivity masses, averaged over each edge's carriers at 300 K", "program": "The DFT code and BoltzTraP2 26.3.1"}, "notes": ["A carrier's mass is the harmonic mean over directions.", "The distance to the next band is the least at one k-point, among the states within 0.1 eV of the edge.", "The masses are averaged over magnetic domains.", "The moments are held in their order, which a real crystal may have lost at 300 K. Another order, even of nearly the same energy, can halve or double a heavy mass.", "Values are capped at 50 mₑ. A heavier mass is only rough, and the interpolation's noise can make it far too light.", "These masses can depend strongly on the U, and with the same U two codes differed by a quarter in one of our tests. Real carriers in such a crystal may hop as small polarons, which are left out.", "In reality an actinide's 5f bands are much changed by spin–orbit coupling and by correlation, which are left out, so the figures for any edge that is made of them are only a rough guide.", "The remaining notes are on the crystal's structure and ground state.", "A partly filled 5f shell has several states in r²SCAN, and a calculation can end in one that is up to 0.1 eV per atom above the lowest, with another gap and another ranking of the magnetic orders.", "The ground state's moments on neptunium are the spins alone, without the orbital moments that spin–orbit coupling brings. The real moments on neptunium, and their order, may be quite different, or they may vanish.", "r²SCAN puts the filled 5f levels of neptunium too high and the empty ones too low, so the real gap may be much wider than r²SCAN's, as it was by 1.5 to 2 eV in our tests of three dioxides.", "With spin–orbit coupling a gap in r²SCAN+U is usually too narrow, so it needn't be nearer the real one than the gap without.", "r²SCAN+U can choose the wrong magnetic order, or give one to a crystal that really has none."], "caution": "Some of these results are doubtful; see the notes after them.", "structure": {"cell": {"a": 7.049, "b": 7.078, "c": 6.459}, "sites": [["Pb", "4k", 0, 0, 0.2408], ["Ni", "2b", 0.5, 0, 0], ["Np", "2c", 0.5, 0, 0.5], ["O", "4g", 0.2054, 0, 0], ["O", "4h", 0.1935, 0, 0.5], ["O", "8n", 0, 0.3158, 0.261]], "relaxed_in": "r²SCAN+U (U = 2.4 eV on Ni)", "starting_structure": "a calculated one from the Alexandria database"}, "values": {"electron_mass_mₑ": 1.6, "electron_masses_by_direction_mₑ": {"along c": 1.1, "along a": 1.5, "along b": 3.8}, "electron_density_of_states_mass_mₑ": 2.6, "effective_density_of_conduction_states_at_300_K_per_cm3": 1e+20, "distance_to_the_next_conduction_band_of_its_spin_eV": 0.03, "hole_mass_mₑ": "over 50", "hole_masses_by_direction_mₑ": {"along a": "over 50", "along b": "over 50", "along c": "over 50"}, "hole_density_of_states_mass_mₑ": 26, "effective_density_of_valence_states_at_300_K_per_cm3": 3.3e+21, "distance_to_the_next_valence_band_of_its_spin_eV": 0.19}, "ground_state": {"method": "r²SCAN+U", "program": "dft", "energy_above_hull_meV_per_atom": 46, "magnetic_order": "antiferromagnetic"}, "notes_on_the_results": {"notes": ["Holes: 140 mₑ along a, 160 along b and 920 along c, with a harmonic mean of 200. Their density-of-states mass, with all bands and valleys, is 25.6 mₑ. At the edge's own wavevector, the next band of its spin lies 0.19 eV lower. Among the states within 0.1 eV of the edge, that vertical distance is no smaller.", "HSE06 puts a band edge in another valley, so the masses may differ from these.", "The gap of these bands, 1.40 eV, is well under HSE06's, 2.48, so their edges may be other states than the real ones, or have other shapes.", "The magnetic cell is twice as large as the crystal's primitive cell. That folds the bands, so the next band can be the same one, brought from another wavevector."], "on_the_method": {"known_error": "We have no test on magnets or on bands as narrow as its holes', whose masses depend strongly on the functional and the U, and whose real carriers often hop as small polarons."}}, "run_times": {"this_property": ["r²SCAN+U single point with band energies, 6 runs (24 atoms, 128 k-points, spin-polarised): from 39 s (bands at 78 k-points) to 3.3 min (bands at 293 k-points) on 16 vCPUs, summing to 11 min.", "BoltzTraP2, band interpolation and Boltzmann transport (24 atoms, 14 bands, 645 irreducible k-points): 38 s on 4 vCPUs (AMD EPYC).", "Together these used 3.1 vCPU-hours."]}}